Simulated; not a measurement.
{"formula": "KAlH4", "space_group": "Pnma", "property": "refractive index and optical absorption", "method": {"name": "r²SCAN by independent particles, moved to HSE06's gap, without excitons, local fields, phonons or spin–orbit coupling", "program": "dft", "known_error": "In our tests on 54 crystals with direct gaps over 1.2 eV, it missed the refractive index measured below the gap by 3% on average, while Abbe numbers were about a quarter too high, and absorption near the edge was often only half the measured."}, "notes": ["The onsets share the error of HSE06's gap. In our tests on 19 crystals other than halides to which it gave over 6 eV, HSE06 missed the measured gap, mostly an edge of absorption, by 0.65 eV on average, and was usually too narrow.", "The remaining notes are on the crystal's structure and ground state.", "The gap in r²SCAN is typically 20 to 30% too narrow, by our tests."], "structure": {"cell": {"a": 8.788, "b": 5.701, "c": 7.268}, "sites": [["K", "4c", 0.1769, 0.25, 0.1636], ["Al", "4c", 0.0687, 0.25, 0.6811], ["H", "4c", 0.2129, 0.25, 0.5417], ["H", "4c", 0.4076, 0.25, 0.9272], ["H", "8d", 0.0802, 0.0198, 0.8127]], "relaxed_in": "r²SCAN", "starting_structure": "a calculated one from the Materials Project"}, "values": {"refractive_index_at_long_wavelengths": 1.6, "electronic_permittivity": 2.56, "refractive_index_at_589_nm": 1.63, "birefringence_at_long_wavelengths": 0.006, "birefringence_at_589_nm": 0.007, "abbe_number": 30, "onset_of_direct_absorption_at_1_per_μm_eV": 6.48, "onset_above_band_gap_eV": 0.26, "onset_of_direct_absorption_at_10_per_μm_eV": 6.61, "direct_absorption_at_589_nm_per_μm": 0, "efficiency_of_an_ideal_solar_cell_0.5_μm_thick_by_direct_absorption_percent": 0.0}, "ground_state": {"method": "r²SCAN", "program": "dft", "energy_above_hull_meV_per_atom": 0, "magnetic_order": "none"}, "notes_on_the_results": {"notes": ["Every transition is moved up by 0.67 eV, which makes the least direct gap 6.23 eV, as in HSE06. That is also its band gap, to within 0.02 eV.", "The transition across r²SCAN's least direct gap, at Γ, is forbidden or nearly so: its Kane energy 2|p|²/m is under 0.01 eV. The first transition at that point whose mean Kane energy is 1 eV or more lies 0.25 eV higher.", "Some polarisation reaches 1 per μm at 6.47 eV, and at 6.56 eV all of them do, a spread of 0.09 eV. By axis, it is first reached at 6.56 eV along a, 6.47 eV along b and 6.48 eV along c.", "Up to 13 eV, the mean ε₂, smoothed, has peaks of 5.3 at 7.1 eV and 5.1 at 7.9 eV."]}, "run_times": {"this_property": ["HSE06 single point with band energies (24 atoms, 16 k-points, bands at 2 k-points): 15 s on 16 vCPUs (AMD EPYC).", "r²SCAN single point with independent-particle optics, 2 runs (24 atoms, 48 k-points): 17 s (1 k-point for the optics, 52 empty bands) and 3.2 min (82 empty bands) on 4 vCPUs (AMD EPYC).", "Together these used 18 vCPU-minutes."]}}